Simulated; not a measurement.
{"title": "A matched pair for the selective deposition of TaN: TaCl₅, with SiMe₃(NMe₂) as the inhibitor, on Mo(110) and on SiO₂", "precursor": "TaCl₅ [tantalum pentachloride]", "inhibitor": "SiMe₃(NMe₂) [(dimethylamino)trimethylsilane]", "co-reactant": "NH₃ [ammonia]", "series": ["Selective deposition: TaCl₅ [tantalum pentachloride], after SiMe₃(NMe₂) [(dimethylamino)trimethylsilane], on two surfaces. The first is each member in turn, and the second is amorphous SiO₂ with 4.1 OH per nm²", "Selective deposition: each precursor, after SiMe₃(NMe₂) [(dimethylamino)trimethylsilane], on two surfaces. The first is bare Mo(110), and the second is amorphous SiO₂ with 4.1 OH per nm²"], "method": "Plane-wave PAW DFT, on periodic slabs. Learned potentials quenched any glass and proposed the poses and paths, and r²SCAN+rVV10 refined the lowest, so it gives the structures, bond lengths and charges. The other functionals' energies are single points on those structures, with hybrids only where the slab has a gap. A lower pose or path may exist, and only a few sorts of first reaction were searched. On a layer those were up to three sorts at what is left of the surface, and one attack on the inhibitor.", "known_errors": "Such calculations failed our test of whether they predict a measured selectivity. A kinetic rule, which we fixed beforehand, turned their energies into a call of growth on one surface, on the other, or with no selectivity. It was right for 22 of 50 published cases (44%), where always saying “no selectivity” is right for 25. Of the 25 selective cases it got 6 and had 3 backwards, and it called 9 of the other 25 selective. Where all the functionals agreed it was right for 19 of 38. On 24 further cases it got 11, as does that same guess. This tests the slabs, the energies and that rule together, and says nothing of any one energy's accuracy. The simpler comparisons of rates that are given here weren't tested themselves, and neither they nor the methods' agreement should be read as a forecast of whether or where a film grows. Each surface is one small, ideal patch, which is taken to stay as it is. A rate is that of the most reactive site that was found, however scarce, so a face with few such sites can seem as reactive as one with many. Steps, grain boundaries, dirt, later reactions, the precursor's decomposition in the gas and the growth of nuclei are left out, so a ratio of first steps' rates isn't a film's selectivity. This method's transition states missed our check against measurements: r²SCAN+rVV10 put 18 of 19, mostly of small molecules on silicon and metals, lower against the gas than experiments do, and was off by 0.38 eV on average (76% of their mean size, or 3.7 decades in a rate at 250 °C), and rev-vdW-DF2 by 0.30 eV (59%). A second check judged r²SCAN+rVV10's mean errors by pass marks that we fixed beforehand. Its measurements are mostly of small molecules, and its desorptions mostly of weakly bound ones, near 200 K. The 55 free-energy barriers to desorption from metals were 22% off, mostly too high, which passes, but is no better than guessing one value for all (rev-vdW-DF2 was 30% off, mostly too low, and misses). Without Au and Ag r²SCAN+rVV10's error is 32%, which would miss. The 31 on bare oxides and graphite were 18% off, which passes (rev-vdW-DF2 was 29% off, and misses). The 20 prefactors of desorption were 1.5 decades off, mostly too high, which only just passes, but is no better than guessing one value for all. The 16 free-energy barriers to a first reaction on metals were 26% off, mostly too low, which misses (rev-vdW-DF2 was 26% off, mostly too low, and misses). The 14 free-energy barriers to a layer's decomposition on metals were 51% off, mostly too high, which misses, and is no better than guessing one value for all (rev-vdW-DF2 was 50% off, and misses). The worst was four times too high, in a perfect layer that left its fragments no free site, and 3 more layers gave no value. The 10 chances that a precursor reacts at a collision were 4.2 decades off, too high in 8, which misses, and is no better than guessing one value for all (rev-vdW-DF2 was 4.0 decades off, too high in 8, and misses). About half of those references are our estimates from the dose that saturates a face, whereas the calculation is for its best site. The 12 chances that H₂ or CH₄ reacts at a collision with a metal were 1.6 decades off, too high in 12, which passes (rev-vdW-DF2 was 1.0 decades off, too high in 10, and passes). The 43 full layers' densities were 27% off, which misses. On metals the outcome was right for 42 of 43 molecules that react on heating, and 18 of 27 that leave whole, which misses. Another 5 of its slowest cases hadn't ended. No rate was checked for a precursor of Mo, Ru or Hf, on a native oxide, or for any precursor on a layer. The SiO₂ slab isn't in its lowest form. The values here count from the slab as it was prepared, unless they say otherwise.", "definitions": "Energies are electronic ones, in eV, with no zero-point term. A binding energy, a top and a reaction energy count from the surface and the molecule apart, and are negative where they lie lower. A reaction's top is its highest saddle, or what stands in for one, and its products may lie higher still. Its barrier is that top above the whole molecule's bound state, as it's given. No barrier was searched between that state and the gas or a path's start, so the desorption barrier is taken as the binding's size. A reaction's values are those of the site where its path was followed, and its product may lie lower at another. A table of the fastest reaction's rates takes each method's own fastest at each temperature. But on a layer each reaction's way in from the gas was followed too, and gives the top where it's the harder step. A layer's loss counts from the intact layer, with any co-reactant apart. It's that of one of the better-held molecules, so a weaker one may go sooner, and the last ones later. A method that has no value for it is given r²SCAN+rVV10's in the fates. Those and the uptakes are a freshly dosed layer's, before any co-reactant. A star marks what is bound to the surface, and ·H a molecule or ligand that has taken up a hydrogen.", "rates": {"about": "Rates are by transition-state theory, from each named method's energies on r²SCAN+rVV10's structures, with a value for each temperature. The spread is the range of the methods' logarithms. rev-vdW-DF2 and optB88-vdW are close kin, so their agreement shows little. Gases are ideal, with their translation, rigid rotation, symmetry number and spin. Calculated vibrations are r²SCAN+rVV10's harmonic ones, of the whole molecule and of the surface's light atoms that it engages. A small imaginary one counts as real, and any under 50 cm⁻¹ is raised to that. Vibrations from the clean face are r²SCAN+rVV10's harmonic ones for the same sort of state without the inhibitor, so they leave out any entropy that crowding takes. Estimated vibrations come from a rule of ours, which turns a gas's rigid motions into soft vibrations and is fitted to calculated ones, so their prefactors are only typical ones. On 919 calculated states, most of them outside that fit, it misses the free energy's thermal part by 12% on average (about 13-fold in a rate at 280 °C), and by far more with bulky ligands, so it's shifted to match a like calculated state where there is one. Every site is taken to cover 0.2 nm², to match the calculated one, to ignore its neighbours and to trap each molecule that strikes it while it's empty. Desorption follows from that by detailed balance. “At once” marks a constant over kT/h, about 10¹³ s⁻¹, where this theory fails and no spread is given. A reaction's rate is how fast an unreacted site is converted for good, if that were its only reaction. A product can fall back until its by-product leaves, or until a further step uses it up, which is assumed to take a second. Only the time that a site spends unreacted is counted, so a rate can exceed that step's. A reaction with no barrier, whose product lies below the bound molecule, is taken straight from the gas, with no wait as that molecule, so its rate is an upper limit. A layer's group that leaves as a molecule counts as lost only once it's in the gas. An H atom that splits off an arriving molecule on a metal is assumed not to return. The rate includes the wait for a molecule, so it can't exceed the collisions, and methods that all reach that limit may still differ on the barrier. Tunnelling, other conformers and a weakly bound molecule's free gliding are left out, so the spread isn't the whole error. These are single steps on an ideal face, and not rates of growth.", "celsius": [250, 400, 550], "pressures_Pa": {"precursor": 10, "inhibitor": 100, "co-reactant": 100}}, "surfaces": {"Mo(110)": {"is": "bare Mo(110)", "work_function_eV": {"r²SCAN+rVV10": 4.74}}, "SiO₂": {"is": "amorphous SiO₂ with 4.1 OH per nm²", "note": "This is one patch of 1.5 nm² of one glass, whose sites differ from each other and from other patches'. It has strained small rings, and hollows about 5 Å deep.", "slab's_band_edges_from_the_vacuum_eV": {"r²SCAN+rVV10": {"highest_filled": -8.15, "lowest_empty": -1.93}, "HSE06-D3(BJ)": {"highest_filled": -9.09, "lowest_empty": -1.75}}}}, "precursor_on_the_clean_surfaces": {"Mo(110)": {"cell": "1.12 nm², 64 atoms before the gas, 3×3 k-points and 510 eV", "whole_molecule": {"held_by": "4 bonds between its Ta and the face's Mo and 6 bonds between its Cl and the face's Mo", "shortest_distances_Å": {"its Ta to the face's Mo": 2.76, "its Cl to the face's Mo": 2.46}, "its_most_stretched_bond": "Ta–Cl, by 13%", "bader_charge_of_the_bound_molecule_e": -1.38, "binding_energy_eV": {"r²SCAN+rVV10": -4.76, "rev-vdW-DF2": -4.31, "optB88-vdW": -4.23, "spread": "0.53 eV (11%)"}, "vibrations": "calculated", "desorption": {"log10_prefactor_per_second_at_400_C": 17.1, "log10_rate_constant_per_second": {"r²SCAN+rVV10": [-27.5, -17.5, -11.2], "rev-vdW-DF2": [-23.1, -14.1, -8.5], "optB88-vdW": [-22.4, -13.5, -8.0], "spread": [5.1, 4.0, 3.2]}}}, "fastest_reaction_by_r²SCAN+rVV10_at_400_C": {"equation": "TaCl₅ → TaCl₂* + Cl* + Cl* + Cl*, in which further bonds part too", "doubts": ["Some of these results are doubtful; see the notes after them."], "sort": "scission of its Ta–Cl bond", "bader_charge_of_the_gas's_atoms_at_its_end_e": -2.15, "reaction_energy_eV": {"r²SCAN+rVV10": -5.53, "rev-vdW-DF2": -5.03, "optB88-vdW": -4.92, "spread": "0.61 eV (11%)"}, "vibrations": "calculated", "notes_on_the_results": {"doubts": ["No barrier was found on the path to its product, so its rate is an upper limit.", "Its path starts from a shallow minimum 0.32 eV above the bound molecule in r²SCAN+rVV10, so a molecule that has settled needs at least that much.", "In its product's settled form a further bond (Ta–Cl) is 37% longer than in the gas, and so has all but parted.", "Bonds other than its own changed too, and the energies include that.", "Its reaction energy is that of a lower form of the product, to which no way was calculated."]}}, "log10_rate_of_the_fastest_reaction_per_site_per_second": {"r²SCAN+rVV10": [4.1, 4.0, 4.0], "rev-vdW-DF2": [4.1, 4.0, 4.0], "optB88-vdW": [4.1, 4.0, 4.0], "spread": [0.0, 0.0, 0.0]}}, "SiO₂": {"cell": "1.45 nm², 101 atoms before the gas, 1×1 k-points and 540 eV", "whole_molecule": {"held_by": "1 bond between its Ta and the face's O and 1 hydrogen bond between its Cl and the face's H", "shortest_distances_Å": {"its Ta to the face's O": 2.24, "its Cl to the face's H": 2.37}, "its_most_stretched_bond": "Ta–Cl, by 4%", "bader_charge_of_the_bound_molecule_e": -0.05, "binding_energy_eV": {"r²SCAN+rVV10": -1.22, "rev-vdW-DF2": -1.0, "optB88-vdW": -1.18, "HSE06-D3(BJ)": -1.23, "ωB97M-V": -1.25, "spread": "0.25 eV (20%)"}, "vibrations": "calculated", "desorption": {"log10_prefactor_per_second_at_400_C": 17.4, "log10_rate_constant_per_second": {"r²SCAN+rVV10": [6.8, 9.2, 10.6], "rev-vdW-DF2": [8.9, 10.8, 12.0], "optB88-vdW": [7.2, 9.5, 10.9], "HSE06-D3(BJ)": [6.7, 9.1, 10.6], "ωB97M-V": [6.5, 9.0, 10.5], "spread": [2.4, 1.8, 1.5]}}}, "fastest_reaction_by_r²SCAN+rVV10_at_400_C": {"equation": "O–H* + TaCl₅ → O–TaCl₄* + HCl", "doubts": ["Some of these results are doubtful; see the notes after them."], "sort": "exchange of its Cl with the face's O–H", "lengths_at_its_top_Å": {"O–H, parting": 2.29, "H–Cl, forming": 1.29, "Ta–O, forming": 1.92}, "reaction_energy_with_the_by_product_in_the_gas_eV": {"r²SCAN+rVV10": -0.92, "rev-vdW-DF2": -0.73, "optB88-vdW": -0.89, "HSE06-D3(BJ)": -0.94, "ωB97M-V": -1.03, "spread": "0.30 eV (33%)"}, "desorption_barrier_of_the_by_product_eV": {"r²SCAN+rVV10": 0.22, "rev-vdW-DF2": 0.19, "optB88-vdW": 0.23, "HSE06-D3(BJ)": 0.23, "ωB97M-V": 0.19, "spread": "0.04 eV (18%)"}, "vibrations": "calculated", "log10_prefactor_per_second_at_400_C": 15.1, "notes_on_the_results": {"doubts": ["Another proposed path, which might be lower, came to nothing in DFT.", "Its saddle is very loose, or another motion's."]}}, "log10_rate_of_the_fastest_reaction_per_site_per_second": {"r²SCAN+rVV10": [4.0, 3.8, 3.6], "rev-vdW-DF2": [3.7, 3.2, 3.0], "optB88-vdW": [4.1, 4.0, 3.8], "HSE06-D3(BJ)": [4.1, 3.9, 3.7], "ωB97M-V": [4.1, 4.0, 3.8], "spread": [0.4, 0.8, 0.8]}}}, "inhibitor_on_the_clean_surfaces": {"Mo(110)": {"cell": "1.12 nm², 64 atoms before the gas, 3×3 k-points and 510 eV", "whole_molecule": {"held_by": "1 bond between its N and the face's Mo", "shortest_distances_Å": {"its N to the face's Mo": 2.45}, "its_most_stretched_bond": "Si–N, by 5%", "bader_charge_of_the_bound_molecule_e": -0.12, "binding_energy_eV": {"r²SCAN+rVV10": -1.33, "rev-vdW-DF2": -1.1, "optB88-vdW": -1.15, "spread": "0.23 eV (17%)"}, "vibrations": "calculated", "desorption": {"log10_prefactor_per_second_at_400_C": 18.3, "log10_rate_constant_per_second": {"r²SCAN+rVV10": [6.1, 8.9, 10.6], "rev-vdW-DF2": [8.4, 10.6, 12.0], "optB88-vdW": [7.9, 10.3, 11.7], "spread": [2.3, 1.7, 1.4]}}}, "fastest_reaction_by_r²SCAN+rVV10_at_400_C": {"equation": "SiMe₃(NMe₂) → C₅H₁₄NSi* + H*, by C–H scission", "doubts": ["Some of these results are doubtful; see the notes after them."], "sort": "scission of one of its C–H bonds", "lengths_at_its_top_Å": {"C–H, parting": 1.43}, "bader_charge_of_the_gas's_atoms_at_its_end_e": -1.11, "barrier_eV": {"r²SCAN+rVV10": 0.41, "rev-vdW-DF2": 0.4, "optB88-vdW": 0.48, "spread": "0.08 eV (20%)"}, "top_eV": {"r²SCAN+rVV10": -0.92, "rev-vdW-DF2": -0.7, "optB88-vdW": -0.67, "spread": "0.25 eV (27%)"}, "reaction_energy_eV": {"r²SCAN+rVV10": -2.35, "rev-vdW-DF2": -2.03, "optB88-vdW": -1.97, "spread": "0.38 eV (16%)"}, "vibrations": "calculated", "log10_prefactor_per_second_at_400_C": 12.0, "notes_on_the_results": {"doubts": ["By r²SCAN+rVV10 at 400 °C its H could return within a second, so its rate holds only if that H is carried off.", "Its reaction energy is that of a lower form of the product, to which no way was calculated."]}}, "log10_rate_of_the_fastest_reaction_per_site_per_second": {"r²SCAN+rVV10": [5.3, 5.2, 4.7], "rev-vdW-DF2": [5.3, 4.4, 3.5], "optB88-vdW": [5.2, 4.2, 3.3], "spread": [0.1, 1.0, 1.4]}, "other_reactions": [{"equation": "SiMe₃(NMe₂) → SiC₄H₁₂N* + CH₃*", "doubts": ["Some of these results are doubtful; see the notes after them."], "r²SCAN+rVV10": {"reaction_energy_eV": -2.36}, "notes_on_the_results": {"doubts": ["At 400 °C its product mostly falls back.", "Its reaction energy is that of a lower form of the product, to which no way was calculated."]}}, {"equation": "SiMe₃(NMe₂) → SiMe₃* + NMe₂*", "doubts": ["Some of these results are doubtful; see the notes after them."], "r²SCAN+rVV10": {"reaction_energy_eV": -2.42}, "notes_on_the_results": {"doubts": ["No path was found.", "On its path the molecule comes near its periodic image, so the values include that contact."]}}]}, "SiO₂": {"cell": "1.45 nm², 101 atoms before the gas, 1×1 k-points and 540 eV", "whole_molecule": {"held_by": "1 hydrogen bond between its N and the face's H", "shortest_distances_Å": {"its N to the face's H": 1.61}, "its_most_stretched_bond": "Si–N, by 3%", "bader_charge_of_the_bound_molecule_e": 0.12, "binding_energy_eV": {"r²SCAN+rVV10": -1.08, "rev-vdW-DF2": -1.06, "optB88-vdW": -1.3, "HSE06-D3(BJ)": -1.18, "ωB97M-V": -1.06, "spread": "0.24 eV (22%)"}, "vibrations": "calculated", "desorption": {"log10_prefactor_per_second_at_400_C": 18.2, "log10_rate_constant_per_second": {"r²SCAN+rVV10": [8.8, 10.9, 12.2], "rev-vdW-DF2": [9.0, 11.1, 12.4], "optB88-vdW": [6.7, 9.3, 10.9], "HSE06-D3(BJ)": [7.9, 10.2, 11.7], "ωB97M-V": [9.1, 11.1, 12.4], "spread": [2.4, 1.8, 1.5]}}}, "fastest_reaction_by_r²SCAN+rVV10_at_400_C": {"equation": "O–H* + SiMe₃(NMe₂) → O–SiMe₃* + HNMe₂", "doubts": ["Some of these results are doubtful; see the notes after them."], "sort": "exchange of its NMe₂ with the face's O–H", "lengths_at_its_top_Å": {"O–H, parting": 2.16, "H–N, forming": 1.02, "Si–O, forming": 1.93}, "barrier_eV": {"r²SCAN+rVV10": 0.45, "rev-vdW-DF2": 0.48, "optB88-vdW": 0.43, "HSE06-D3(BJ)": 0.54, "ωB97M-V": 0.38, "spread": "0.16 eV (36%)"}, "top_eV": {"r²SCAN+rVV10": -0.64, "rev-vdW-DF2": -0.59, "optB88-vdW": -0.87, "HSE06-D3(BJ)": -0.64, "ωB97M-V": -0.68, "spread": "0.28 eV (44%)"}, "reaction_energy_with_the_by_product_in_the_gas_eV": {"r²SCAN+rVV10": -0.99, "rev-vdW-DF2": -0.92, "optB88-vdW": -1.02, "HSE06-D3(BJ)": -1.01, "ωB97M-V": -1.0, "spread": "0.10 eV (10%)"}, "desorption_barrier_of_the_by_product_eV": {"r²SCAN+rVV10": 0.51, "rev-vdW-DF2": 0.47, "optB88-vdW": 0.66, "HSE06-D3(BJ)": 0.54, "ωB97M-V": 0.54, "spread": "0.19 eV (37%)"}, "vibrations": "calculated", "log10_prefactor_per_second_at_400_C": 12.1, "notes_on_the_results": {"doubts": ["An approximate top stands in for its transition state, so its rate is rough.", "Its top is a saddle that a separate search of ours found, and wasn't converged again here."]}}, "log10_rate_of_the_fastest_reaction_per_site_per_second": {"r²SCAN+rVV10": [3.3, 2.4, 1.7], "rev-vdW-DF2": [2.8, 2.0, 1.4], "optB88-vdW": [5.1, 4.1, 3.2], "HSE06-D3(BJ)": [3.3, 2.3, 1.7], "ωB97M-V": [3.7, 2.6, 2.0], "spread": [2.3, 2.1, 1.8]}}}, "inhibitor_layers": {"Mo(110)": {"form": "a layer of SiC₅H₁₄N from SiMe₃(NMe₂), held by C–Mo and N–Mo bonds (SiMe₃(NMe₂) → SiC₅H₁₄N* + ½ H₂)", "molecules_in_the_cell": 3, "molecules_per_nm2": 2.0, "height_Å": 5.5, "bonds_to_the_face": {"C–Mo": {"for_each_molecule": 2.3, "mean_Å": 2.36}, "N–Mo": {"for_each_molecule": 1.0, "mean_Å": 2.44}}, "share_of_the_face_hidden_from_above": 0.82, "widest_opening_from_above_Å": 1.9, "widest_opening_with_one_missing_Å": 7.2, "energy_of_adding_the_first_eV": {"r²SCAN+rVV10": -1.64, "rev-vdW-DF2": -1.46, "optB88-vdW": -1.42, "spread": "0.22 eV (13%)"}, "loss_by_heat": {"equation": "C₅H₁₄NSi* → CH₂* + C₄H₁₂NSi*", "doubts": ["Only the scission of one of each molecule's Si–C bonds was searched. Its other bonds may part far sooner.", "Some of these results are doubtful; see the notes after them."], "top_eV": {"r²SCAN+rVV10": 0.28, "rev-vdW-DF2": 0.26, "optB88-vdW": 0.36, "spread": "0.10 eV (36%)"}, "reaction_energy_eV": {"r²SCAN+rVV10": -0.34, "rev-vdW-DF2": -0.27, "optB88-vdW": -0.13, "spread": "0.21 eV (62%)"}, "vibrations": "calculated and estimated", "log10_rate_of_crossing_its_top_per_molecule_per_second": {"r²SCAN+rVV10": [10.1, 10.6, 11.0], "rev-vdW-DF2": [10.3, 10.8, 11.1], "optB88-vdW": [9.4, 10.1, 10.5], "spread": [0.9, 0.7, 0.6]}, "notes_on_the_results": {"doubts": ["By r²SCAN+rVV10 at 400 °C its product mostly falls back, so its rate of crossing is an upper limit on its decomposing by this path.", "In C₅H₁₄NSi* → CH₂* + C₄H₁₂NSi* nothing was followed to the gas. Its products lie where the path ended, which may be far above their lowest places. So the molecule may decompose nearly as fast as it crosses that top."]}}}, "SiO₂": {"form": "a layer of SiC₃H₉ from SiMe₃(NMe₂), held by Si–O bonds, in place of some of the face's H (SiMe₃(NMe₂) + H* → SiC₃H₉* + C₂H₇N)", "molecules_in_the_cell": 4, "molecules_per_nm2": 2.8, "height_Å": 3.1, "bonds_to_the_face": {"Si–O": {"for_each_molecule": 1.0, "mean_Å": 1.67}}, "share_of_the_face_hidden_from_above": 0.79, "widest_opening_from_above_Å": 3.2, "widest_opening_with_one_missing_Å": 5.1, "face's_protons_left_in_the_cell": {"O–H": 2}, "energy_of_adding_the_first_eV": {"r²SCAN+rVV10": -1.06, "rev-vdW-DF2": -0.97, "optB88-vdW": -1.11, "HSE06-D3(BJ)": -1.12, "ωB97M-V": -1.06, "spread": "0.15 eV (14%)"}, "loss_by_heat": {"equation": "C₃H₉OSi* + H* → C₃H₁₀OSi", "doubts": ["Some of these results are doubtful; see the notes after them."], "top_eV": {"r²SCAN+rVV10": 1.49, "rev-vdW-DF2": 1.39, "optB88-vdW": 1.46, "HSE06-D3(BJ)": 1.59, "ωB97M-V": 1.52, "spread": "0.20 eV (13%)"}, "reaction_energy_with_the_by_product_in_the_gas_eV": {"r²SCAN+rVV10": 2.16, "rev-vdW-DF2": 1.95, "optB88-vdW": 2.21, "HSE06-D3(BJ)": 2.31, "ωB97M-V": 2.17, "spread": "0.36 eV (17%)"}, "vibrations": "calculated and estimated", "log10_rate_per_molecule_per_second": {"r²SCAN+rVV10": [-1.4, 2.0, 4.1], "rev-vdW-DF2": [-0.4, 2.7, 4.7], "optB88-vdW": [-1.5, 2.2, 4.3], "HSE06-D3(BJ)": [-2.5, 1.3, 3.5], "ωB97M-V": [-1.7, 1.8, 3.9], "spread": [2.1, 1.4, 1.2]}, "notes_on_the_results": {"doubts": ["Its top has no imaginary vibration among the atoms that were moved, so it's very flat, or needs more of the face to move.", "A path with a saddle 0.28 eV lower was passed over, for its poorer product or its other stages.", "The step C₃H₉OSi* + H* → C₃H₁₀OSi uses up a cell's 2 remaining acidic H, so by itself it can take at most 2 of its 4 molecules, and only thins the layer.", "The layer is crowded, in that its weakest molecule gains 0.4 eV less than a lone one in r²SCAN+rVV10. Any one molecule's loss can relieve that, so a fast loss may only thin the layer."]}}, "loss_by_NH₃": {"equation": "C₃H₉Si* + NH₃ → C₃H₁₁NSi + H*", "doubts": ["Some of these results are doubtful; see the notes after them."], "top_eV": {"rev-vdW-DF2": 0.88, "optB88-vdW": 0.89, "HSE06-D3(BJ)": 0.94, "ωB97M-V": 0.94}, "reaction_energy_with_the_by_product_in_the_gas_eV": {"rev-vdW-DF2": 1.04, "optB88-vdW": 1.29, "HSE06-D3(BJ)": 1.15, "ωB97M-V": 1.1}, "vibrations": "calculated", "log10_rate_per_molecule_per_second": {"optB88-vdW": [-8.4, -6.3, -4.9], "HSE06-D3(BJ)": [-8.9, -6.7, -5.2], "ωB97M-V": [-8.9, -6.6, -5.2]}, "notes_on_the_results": {"doubts": ["The layer is crowded, in that its weakest molecule gains 0.4 eV less than a lone one in r²SCAN+rVV10. Any one molecule's loss can relieve that, so a fast loss may only thin the layer."]}}}}, "precursor_on_a_full_layer": {"Mo(110)": {"note": "These take the layer as given, though r²SCAN+rVV10 doesn't show it to stay at 250 or 400 or 550 °C.", "cell": "1.54 nm², with 151 atoms in the slab and its layer, 2×2 k-points and a cutoff of 510 eV", "whole_molecule": {"held_by": "bonding of its Cl to the face's Mo", "shortest_distances_Å": {"its Cl to the face's Mo": 2.57}, "height_of_its_Ta_above_the_undisturbed_layer's_highest_heavy_atom_Å": 0.1, "bader_charge_of_the_bound_molecule_e": -0.86, "binding_energy_eV": {"r²SCAN+rVV10": -1.14, "rev-vdW-DF2": -0.8, "optB88-vdW": -1.0, "spread": "0.34 eV (30%)"}, "vibrations": "estimated", "desorption": {"log10_prefactor_per_second_at_400_C": 17.6, "log10_rate_constant_per_second": {"r²SCAN+rVV10": [8.0, 10.1, 11.5], "rev-vdW-DF2": [11.2, 12.7, "at once"], "optB88-vdW": [9.3, 11.2, 12.4], "spread": [3.2, 2.6, null]}}}, "fastest_reaction_by_r²SCAN+rVV10_at_400_C": {"equation": "[C₅H₁₄NSi]* + TaCl₅ → Cl* + [C₅H₁₄NSi]TaCl₄*, where the inhibitor's group is in square brackets", "doubts": ["Some of these results are doubtful; see the notes after them."], "sort": "an attack at the N that anchors the inhibitor, with a ligand going to the face's Mo", "reaction_energy_eV": {"r²SCAN+rVV10": -3.07, "rev-vdW-DF2": -2.64, "optB88-vdW": -2.61, "spread": "0.46 eV (15%)"}, "vibrations": "estimated", "notes_on_the_results": {"doubts": ["No barrier was found on the path to its product, so its rate is an upper limit.", "That nothing hinders its way from the gas is the learned potential's finding alone."]}}}, "SiO₂": {"note": "These take the layer as given, though r²SCAN+rVV10 doesn't show it to stay at 400 or 550 °C.", "cell": "1.45 nm², with 149 atoms in the slab and its layer, 1×1 k-points and a cutoff of 540 eV", "whole_molecule": {"held_by": "no bond or hydrogen bond, going by distances", "shortest_distances_Å": {"its Cl to an inhibitor's H": 2.88}, "height_of_its_Ta_above_the_undisturbed_layer's_highest_heavy_atom_Å": 1.4, "bader_charge_of_the_bound_molecule_e": 0.0, "binding_energy_eV": {"r²SCAN+rVV10": -0.53, "rev-vdW-DF2": -0.48, "optB88-vdW": -0.73, "HSE06-D3(BJ)": -0.69, "ωB97M-V": -0.62, "spread": "0.25 eV (47%)"}, "vibrations": "estimated", "desorption": {"log10_rate_constant_per_second": {"r²SCAN+rVV10": [13.0, "at once", "at once"], "rev-vdW-DF2": ["at once", "at once", "at once"], "optB88-vdW": [11.0, 12.3, 13.1], "HSE06-D3(BJ)": [11.4, 12.6, "at once"], "ωB97M-V": [12.1, 13.1, "at once"]}}}, "fastest_reaction_by_r²SCAN+rVV10_at_400_C": {"equation": "O–[C₃H₉Si]* + TaCl₅ → O–TaCl₄* + [C₃H₉Si]Cl, where the inhibitor's group is in square brackets", "doubts": ["Some of these results are doubtful; see the notes after them."], "sort": "an attack across the Si–O bond that anchors the inhibitor", "lengths_at_its_top_Å": {"Si–O, parting": 2.98, "Si–Cl, forming": 3.4, "Ta–O, forming": 2.0}, "barrier_eV": {"r²SCAN+rVV10": 1.59, "rev-vdW-DF2": 1.67, "optB88-vdW": 1.56, "HSE06-D3(BJ)": 1.63, "ωB97M-V": 1.4, "spread": "0.27 eV (17%)"}, "reaction_energy_with_the_by_product_in_the_gas_eV": {"r²SCAN+rVV10": -0.59, "optB88-vdW": -0.43, "HSE06-D3(BJ)": -0.63, "ωB97M-V": -0.67}, "desorption_barrier_of_the_by_product_eV": "The products lie under 0.1 eV higher apart than where the path ended, which may be a strained state.", "vibrations": "estimated", "notes_on_the_results": {"doubts": ["Its saddle wasn't followed down to the reactants and the products."]}}, "other_reactions": [{"equation": "O–H* + TaCl₅ → O–TaCl₄* + HCl", "r²SCAN+rVV10": {"reaction_energy_with_the_by_product_in_the_gas_eV": 0.58}}]}}, "precursor_on_a_layer_with_one_molecule_missing": {"Mo(110)": {"note": "These take the layer as given, though r²SCAN+rVV10 doesn't show it to stay at 250 or 400 or 550 °C.", "cell": "1.54 nm², with 130 atoms in the slab and its layer, 2×2 k-points and a cutoff of 510 eV", "not_searched": ["No further reaction was searched, since in the learned potential the precursor reacts freely with the face itself."], "whole_molecule": {"held_by": "bonding of its Ta to the face's Mo and bonding of its Cl to the face's Mo", "shortest_distances_Å": {"its Cl to the face's Mo": 2.48, "its Ta to the face's Mo": 2.72}, "height_of_its_Ta_above_the_undisturbed_layer's_highest_heavy_atom_Å": -2.5, "bader_charge_of_the_bound_molecule_e": -1.6, "binding_energy_eV": {"r²SCAN+rVV10": -4.93, "rev-vdW-DF2": -4.48, "optB88-vdW": -4.46, "spread": "0.47 eV (10%)"}, "vibrations": "estimated", "desorption": {"log10_prefactor_per_second_at_400_C": 17.6, "log10_rate_constant_per_second": {"r²SCAN+rVV10": [-28.6, -18.3, -11.8], "rev-vdW-DF2": [-24.2, -14.9, -9.0], "optB88-vdW": [-24.0, -14.7, -8.9], "spread": [4.6, 3.6, 2.9]}}}, "fastest_reaction_by_r²SCAN+rVV10_at_400_C": {"equation": "TaCl₅ → its products* (Ta–Cl parted)", "doubts": ["Some of these results are doubtful; see the notes after them."], "sort": "the reaction of a pose as DFT relaxed it", "reaction_energy_eV": {"r²SCAN+rVV10": -5.1, "rev-vdW-DF2": -4.64, "optB88-vdW": -4.61, "spread": "0.49 eV (10%)"}, "vibrations": "estimated", "notes_on_the_results": {"doubts": ["No barrier was found on the path to its product, so its rate is an upper limit.", "That nothing hinders its way from the gas is the learned potential's finding alone."]}}, "log10_rate_of_the_fastest_reaction_per_site_per_second": {"r²SCAN+rVV10": [4.1, 4.0, 4.0], "rev-vdW-DF2": [4.1, 4.0, 4.0], "optB88-vdW": [4.1, 4.0, 4.0], "spread": [0.0, 0.0, 0.0]}, "other_reactions": [{"equation": "TaCl₅ → TaCl₄* + Cl*", "r²SCAN+rVV10": {"reaction_energy_eV": -4.97}, "notes_on_the_results": {"doubts": ["At 400 °C its product mostly falls back."]}}]}, "SiO₂": {"note": "These take the layer as given, though r²SCAN+rVV10 doesn't show it to stay at 400 or 550 °C.", "cell": "1.45 nm², with 137 atoms in the slab and its layer, 1×1 k-points and a cutoff of 540 eV", "whole_molecule": {"held_by": "bonding of its Ta to the face's O and hydrogen bonding of its Cl to the face's H", "shortest_distances_Å": {"its Cl to the face's H": 2.54, "its Ta to the face's O": 2.23}, "height_of_its_Ta_above_the_undisturbed_layer's_highest_heavy_atom_Å": -0.4, "bader_charge_of_the_bound_molecule_e": -0.07, "binding_energy_eV": {"r²SCAN+rVV10": -0.85, "rev-vdW-DF2": -0.63, "optB88-vdW": -0.92, "HSE06-D3(BJ)": -0.94, "ωB97M-V": -0.97, "spread": "0.34 eV (40%)"}, "vibrations": "estimated", "desorption": {"log10_prefactor_per_second_at_400_C": 17.6, "log10_rate_constant_per_second": {"r²SCAN+rVV10": [9.4, 11.2, 12.4], "rev-vdW-DF2": [11.5, 12.9, "at once"], "optB88-vdW": [8.7, 10.7, 12.0], "HSE06-D3(BJ)": [8.5, 10.6, 11.8], "ωB97M-V": [8.2, 10.3, 11.6], "spread": [3.3, 2.6, null]}}}, "fastest_reaction_by_r²SCAN+rVV10_at_400_C": {"equation": "O–H* + TaCl₅ → O–TaCl₄* + HCl", "sort": "exchange of its Cl with the face's O–H", "lengths_at_its_top_Å": {"O–H, parting": 1.35, "H–Cl, forming": 1.48, "Ta–O, forming": 2.03}, "barrier_eV": {"r²SCAN+rVV10": 0.85, "rev-vdW-DF2": 0.8, "optB88-vdW": 0.82, "HSE06-D3(BJ)": 0.89, "ωB97M-V": 0.94, "spread": "0.14 eV (16%)"}, "top_eV": {"r²SCAN+rVV10": 0.0, "rev-vdW-DF2": 0.18, "optB88-vdW": -0.1, "HSE06-D3(BJ)": -0.05, "ωB97M-V": -0.03, "spread": "0.28 eV"}, "reaction_energy_with_the_by_product_in_the_gas_eV": {"r²SCAN+rVV10": -0.05, "rev-vdW-DF2": 0.04, "optB88-vdW": -0.19, "HSE06-D3(BJ)": -0.21, "ωB97M-V": -0.21, "spread": "0.25 eV"}, "desorption_barrier_of_the_by_product_eV": {"r²SCAN+rVV10": 0.47, "rev-vdW-DF2": 0.34, "optB88-vdW": 0.4, "HSE06-D3(BJ)": 0.37, "ωB97M-V": 0.37, "spread": "0.13 eV (28%)"}, "vibrations": "calculated and from the clean face and estimated", "log10_prefactor_per_second_at_400_C": 13.2}, "log10_rate_of_the_fastest_reaction_per_site_per_second": {"r²SCAN+rVV10": [-0.3, -0.4, -0.4], "rev-vdW-DF2": [-2.0, -1.7, -1.4], "optB88-vdW": [0.7, 0.4, 0.2], "HSE06-D3(BJ)": [0.2, 0.0, -0.1], "ωB97M-V": [0.0, -0.1, -0.2], "spread": [2.7, 2.1, 1.6]}, "other_reactions": [{"equation": "O–[C₃H₉Si]* + TaCl₅ → O–TaCl₄* + [C₃H₉Si]Cl, where the inhibitor's group is in square brackets", "r²SCAN+rVV10": {"reaction_energy_with_the_by_product_in_the_gas_eV": -0.48}}]}}, "comparison": {"about": "These are calculated steps on ideal slabs, and no forecast of whether or where a film grows, even where the methods agree. A rule that we built on such steps called 22 of 50 published cases of selective deposition rightly (44%), where always saying “no selectivity” gets 25. What follows comes from the same states as the rates above. The precursor's uptake is how often an empty site gains it for at least a second. Where the bound molecule stays that long, every collision is assumed to count, less any that a calculated saddle before that state turns back. Otherwise it's the collisions times the chance of its likeliest reaction that leaves its central atom there. It has a range where a product can fall back or carry that atom off, or where the whole molecule, if it ignored its neighbours, would fill most sites but leaves within a second, as the further step that uses that state up takes a second or no time. Where r²SCAN+rVV10 has a by-product leave within that second, its calculated exit is the further step, and gives no range. By our own criterion the inhibitor stays where a lone molecule takes the layer's form within 100 s at 100 Pa, and then can't return to the gas within a second. A form that loses an H to a metal, or an acidic one to a bare metallic nitride's N or a metal's adsorbed O (whose hop to the metal is assumed), stays instead unless it's over 0.2 eV uphill in free energy, with that H adsorbed or gone as H₂ at 0.1 Pa, and always where we lack the H's energy. The layer is then taken to be complete, unless heat removes one of its molecules, or takes one over the top of a scission on a metal (other than a β hydrogen's), within a second, which may only thin it, and the precursor then has no rate. Nor has it where a form that wouldn't last crosses such a top, or loses one of two fragments other than H, sooner than it returns to the gas. Otherwise, where no form stays the surface is taken to be clean, though a few molecules may still break there, and where only another form does, whose layer wasn't calculated, the precursor has no rate. A layer is full by our own cut-off on what a further molecule gains, and a missing molecule's site is as it was before the inhibitor came. Further bonds, cross-links and reactions of a molecule's leftover ligands are left out, and only a few sorts of loss were searched. A form that has given off a by-product is assumed not to return, though on a hydroxylated oxide it might, by taking a neighbouring OH's proton.", "the_inhibitor's_fate": {"Mo(110)": {"note": "These leave out a possible way of decomposing, which wasn't searched.", "r²SCAN+rVV10": ["thins or decomposes", "thins or decomposes", "thins or decomposes"], "rev-vdW-DF2": ["thins or decomposes", "thins or decomposes", "thins or decomposes"], "optB88-vdW": ["thins or decomposes", "thins or decomposes", "thins or decomposes"]}, "SiO₂": {"r²SCAN+rVV10": ["stays", "is thinned by heat", "is thinned by heat"], "rev-vdW-DF2": ["stays", "is thinned by heat", "is thinned by heat"], "optB88-vdW": ["stays", "is thinned by heat", "is thinned by heat"], "HSE06-D3(BJ)": ["stays", "is thinned by heat", "is thinned by heat"], "ωB97M-V": ["stays", "is thinned by heat", "is thinned by heat"]}}, "log10_of_the_precursor's_uptake_on_Mo(110)_over_that_on_SiO₂": {"without the inhibitor": {"r²SCAN+rVV10": [0.0, 0.2, 0.4], "rev-vdW-DF2": [0.4, 0.8, 1.0], "optB88-vdW": [0.0, 0.1, 0.2], "spread": [0.4, 0.7, 0.8]}}, "at_400_C": {"the inhibitor": "By r²SCAN+rVV10, on Mo(110) the inhibitor thins or decomposes, and on SiO₂ it is thinned by heat. On Mo(110) the layer's form lasts only if the H that it loses is carried off. On Mo(110) heat breaks up a better-held molecule of the layer in very roughly 10^-11 s (C₅H₁₄NSi* → CH₂* + C₄H₁₂NSi*, -0.3 eV), though its fragments may rejoin. What that leaves can differ from the calculated gap. On SiO₂ the inhibitor's own barrier is rough, as its top is no saddle. On SiO₂ heat removes a better-held molecule of the layer in very roughly 10^-2 s (C₃H₉OSi* + H* → C₃H₁₀OSi, +2.2 eV), but that uses up the acidic H, and so only thins it. What that leaves can differ from the calculated gap.", "without the inhibitor": "By r²SCAN+rVV10, on Mo(110) the precursor binds by 4.8 eV and stays, and is assumed to be taken up at every collision, which is an upper limit, as any barrier on its way in is left out. On SiO₂ the precursor is taken up by reacting (O–H* + TaCl₅ → O–TaCl₄* + HCl), at about 10^4 s⁻¹. Its calculated uptake is within tenfold on the two by all 3 methods. It's over 1 s⁻¹ on both by all 3 methods."}}, "run_times": {"about": "Measured hours of all the calculations that this pair draws on, most of which other records share. A card is a GPU.", "programs": ["dft", "dft", "PET-MAD-S 1.6.0", "simple-dftd3 1.7"], "r²SCAN+rVV10": {"core_hours": 1003.15}, "rev-vdW-DF2": {"core_hours": 106.9}, "optB88-vdW": {"core_hours": 112.86}, "HSE06-D3(BJ)": {"core_hours": 23.49, "card_hours": 0.13}, "ωB97M-V": {"core_hours": 107.94, "card_hours": 0.23}, "searches, and other runs": {"core_hours": 471.61, "card_hours": 0.18}}}